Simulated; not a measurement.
{"formula": "CrVO3", "space_group": "P1", "property": "magnetic ground state among collinear orders", "method": {"name": "r²SCAN+U (U = 1 eV on Cr and 1 eV on V)", "program": "dft", "known_error": "On oxides and halides with a U in our tests, it told rightly whether a magnet has a net moment or is an antiferromagnet in 158 of 184, missed measured ordered moments by 0.3 μB on average, and gave an order to 10 of 11 that really have none. Its competing phases and elements may have used any of our builds. Put on one zero, their energies agreed within 0.13 meV per atom in nine of ten, but about one magnetic run in fifty ended in another state."}, "notes": ["The moments are spins alone, and a site's is that within a sphere whose radius is about 0.4 of its atom's shortest bond.", "A label such as Cr1 counts that element's sites, in the structure's order.", "In our tests on oxides, the gap in r²SCAN with a U missed measured ones by 0.5 eV on average, and was about as often too wide as too narrow."], "caution": "Some of these results are doubtful; see the notes after them.", "structure": {"cell": {"a": 4.998, "b": 5.43, "c": 8.666, "alpha": 105.92, "beta": 89.84, "gamma": 117.39}, "sites": [["Cr", "1a", 0, 0, 0], ["Cr", "1a", 0.2072, 0.4166, 0.4], ["Cr", "1a", 0.5018, 1.0027, 0.4942], ["Cr", "1a", 0.7502, 0.5003, 0.2478], ["V", "1a", 0.251, 0.5072, 0.747], ["V", "1a", 0.4518, 0.9057, 0.1492], ["V", "1a", 0.7024, 0.403, 0.8987], ["V", "1a", 0.9526, 0.9077, 0.6488], ["O", "1a", 0.002, 0.7077, 0.1034], ["O", "1a", 0.0107, 0.708, 0.7989], ["O", "1a", 0.0498, 0.7064, 0.4478], ["O", "1a", 0.4086, 0.208, 0.6962], ["O", "1a", 0.448, 0.2085, 0.0476], ["O", "1a", 0.4516, 0.2104, 0.3517], ["O", "1a", 0.5103, 0.7146, 0.6011], ["O", "1a", 0.506, 0.7042, 0.2962], ["O", "1a", 0.5509, 0.712, 0.9487], ["O", "1a", 0.911, 0.2105, 0.2003], ["O", "1a", 0.9537, 0.2051, 0.8544], ["O", "1a", 0.9485, 0.2087, 0.543]], "relaxed_in": "r²SCAN+U (U = 1 eV on Cr and 1 eV on V)", "starting_structure": "a calculated one from the Materials Project"}, "values": {"magnetic_order": "antiferromagnetic", "kind_of_order_is_decided_in_this_method": false, "net_moment_μB_per_formula_unit": 0.0, "site_moments_μB": {"Cr1": [2.35, -2.35], "Cr2": [2.37, -2.37], "Cr3": [2.43, -2.43], "Cr4": [2.4, -2.4], "V1": [1.5, -1.5], "V2": [1.49, -1.49], "V3": [1.51, -1.51], "V4": [1.51, -1.51]}, "list_of_orders": [{"order": "spins opposed in all of the Cr2–Cr3 pairs at 2.71 Å, all of the Cr4–V2 pairs at 2.73 Å, all of the Cr1–V3 pairs at 2.75 Å, none of the V1–V4 pairs at 2.76 Å, all of the Cr3–V4 pairs at 2.93 Å, none of the Cr2–V4 pairs at 3.65 Å, all of the Cr1–V1 pairs at 3.67 Å and none of the Cr2–V4 pairs at 3.69 Å", "energy_meV_per_magnetic_atom": -17.7}, {"order": "spins opposed in all of the Cr2–Cr3 pairs at 2.71 Å, all of the Cr4–V2 pairs at 2.73 Å, all of the Cr1–V3 pairs at 2.75 Å, all of the V1–V4 pairs at 2.76 Å, all of the Cr3–V4 pairs at 2.93 Å, none of the Cr2–V4 pairs at 3.65 Å, none of the Cr1–V1 pairs at 3.67 Å and none of the Cr2–V4 pairs at 3.69 Å", "energy_meV_per_magnetic_atom": -16.7}, {"order": "spins opposed in all of the Cr2–Cr3 pairs at 2.71 Å, all of the Cr4–V2 pairs at 2.73 Å, none of the Cr1–V3 pairs at 2.75 Å, all of the V1–V4 pairs at 2.76 Å, all of the Cr3–V4 pairs at 2.93 Å, none of the Cr2–V4 pairs at 3.65 Å, none of the Cr1–V1 pairs at 3.67 Å and none of the Cr2–V4 pairs at 3.69 Å", "energy_meV_per_magnetic_atom": -16.2}, {"order": "the ground state's order (spins opposed in all of the Cr2–Cr3 pairs at 2.71 Å, all of the Cr4–V2 pairs at 2.73 Å, all of the Cr1–V3 pairs at 2.75 Å, none of the V1–V4 pairs at 2.76 Å, none of the Cr3–V4 pairs at 2.93 Å, all of the Cr2–V4 pairs at 3.65 Å, all of the Cr1–V1 pairs at 3.67 Å and all of the Cr2–V4 pairs at 3.69 Å)", "energy_meV_per_magnetic_atom": -15.9}, {"order": "Cr opposed to V (spins opposed in none of the Cr2–Cr3 pairs at 2.71 Å, all of the Cr4–V2 pairs at 2.73 Å, all of the Cr1–V3 pairs at 2.75 Å, none of the V1–V4 pairs at 2.76 Å, all of the Cr3–V4 pairs at 2.93 Å, all of the Cr2–V4 pairs at 3.65 Å, all of the Cr1–V1 pairs at 3.67 Å and all of the Cr2–V4 pairs at 3.69 Å)", "energy_meV_per_magnetic_atom": -7.8}, {"order": "parallel spins", "energy_meV_per_magnetic_atom": 0}]}, "ground_state": {"method": "r²SCAN+U", "program": "dft", "energy_above_hull_meV_per_atom": 9}, "notes_on_the_results": {"notes": ["By their coarse meshes of k-points, the list's energies can be several meV off.", "The magnetic order is undecided, since the lowest states are too close to rank with confidence. One of them has a net moment of 0.5 μB per formula unit, and the values are for another. Spins are opposed in all of the Cr2–Cr3 pairs at 2.69 Å and in all of the Cr4–V2 pairs at 2.73 Å.", "This is the lowest state found from 49 collinear starts. The list's distances and energies, per Cr or V atom, are from rougher runs with fewer k-points, on the structure relaxed from parallel spins. With the two compared states relaxed and with the full k-points, this state lies 23 meV per Cr or V atom below parallel spins. The order that is lowest in the list ends 0.4 meV per Cr or V atom above this one. The gap depends on the order: in r²SCAN+U and on the same k-points, another state, with a net moment of 0.5 μB per formula unit, has a gap that is 0.16 eV wider. The list leaves out further states, from −16.1 up.", "The electrons with a U may settle in several states, and this is the lowest that a search found in this cell."]}}